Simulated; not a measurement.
{"formula": "C6H10F6N2Si", "space_group": "P2/c", "property": "band gap", "method": {"name": "HSE06, without phonons or spin–orbit coupling, but for the values that name the coupling", "program": "dft", "known_error": "In our tests on crystals of molecules or rare-gas atoms, HSE06's gap was 2 to 4.6 eV narrower than our G₀W₀'s and 3.8 narrower than one measured band gap, though 0.3 above one edge of absorption."}, "notes": ["HSE06's band edges were sought on its k-mesh, at points where the ground state's bands lie at or near their edges, and where its own levels pointed to a narrower gap. So a place that symmetry doesn't fix is usually taken from those bands, and is only rough.", "Coordinates of k are in the reciprocal axes of the conventional cell."], "structure": {"cell": {"a": 5.456, "b": 11.012, "c": 9.225, "beta": 125.67}, "sites": [["N", "4g", 0.2011, 0.1621, 0.4454], ["H", "4g", 0.0424, 0.1303, 0.4643], ["H", "4g", 0.1666, 0.4219, 0.9143], ["H", "4g", 0.2482, 0.0943, 0.3873], ["H", "4g", 0.3373, 0.3817, 0.5793], ["H", "4g", 0.3968, 0.1796, 0.5695], ["Si", "2e", 0, 0.8639, 0.25], ["C", "4g", 0.0941, 0.4928, 0.3426], ["C", "4g", 0.0966, 0.2745, 0.3427], ["C", "4g", 0.1897, 0.3836, 0.435], ["F", "4g", 0.2044, 0.1344, 0.9759], ["F", "4g", 0.2296, 0.0261, 0.7602], ["F", "4g", 0.2322, 0.2423, 0.7598]], "relaxed_in": "r²SCAN+rVV10", "starting_structure": "a measured one from the Crystallography Open Database"}, "values": {"band_gap_eV": 5.45, "gap_type": "indirect, but nearly direct", "valence_top_at": "near k = (0.01, 0.48, −0.4)", "conduction_bottom_at": "near k = (0.01, 0, 0.21)", "least_direct_gap_eV": 5.47, "least_direct_gap_at": "near k = (0, 0, 0.25)", "band_gap_with_spin_orbit_eV": 5.45}, "ground_state": {"method": "r²SCAN+rVV10", "program": "dft", "energy_above_hull_meV_per_atom": 125, "band_gap_eV": 4.67, "magnetic_order": "none"}, "notes_on_the_results": {"notes": ["Spin–orbit coupling doesn't change the gap in r²SCAN on this structure, and so is taken not to change HSE06's."]}, "run_times": {"this_property": ["HSE06 single point with band energies (50 atoms, 12 k-points, bands at 9 k-points): 31 s on 16 vCPUs (AMD EPYC).", "r²SCAN single point, 2 runs (50 atoms): 7 s (24 k-points) and 15 s (96 k-points) on 16 vCPUs (AMD EPYC).", "r²SCAN single point with band energies, 3 runs (50 atoms, 24 k-points): from 9 s (bands at 15 k-points) to 20 s (bands at 76 k-points) on 16 vCPUs (AMD EPYC), summing to 39 s.", "r²SCAN+SOC single point with band energies (50 atoms, 24 k-points, with a search for the band edges over many further k-points): 28 s on 16 vCPUs (Intel Xeon).", "Together these used 32 vCPU-minutes.", "Of these, the runs added for a study of the band edges with spin–orbit coupling (methods run: r²SCAN, r²SCAN+SOC) used 24 vCPU-minutes.", "A calculation may also rest on runs that weren't added for it."]}}